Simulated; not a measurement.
{"formula": "BaWO4", "space_group": "P2_1/c", "property": "point defect", "of": {"defect": "Ba vacancy", "site": ["Ba", "4e", 0.4969, 0.5633, 0.8536]}, "method": {"name": "r²SCAN supercell at one k-point, searched from several starting structures in PBEsol, corrected for its size, and set against HSE06's band edges", "program": "VASP 6.6.1, with our DFT code for the band edges and the permittivity, and pydefect 0.10.1 for the correction", "known_error": "This sort of defect wasn't checked systematically, but donors' levels deeper than 0.1 eV were 0.4 eV from measured ones on average, and anion vacancies' 0.6 eV; formation energies were 0.5 eV off for Schottky and Frenkel pairs, nearly all in halides, and a like calculation of neutral oxygen vacancies was 0.8 eV off."}, "notes": ["The band edges are HSE06's, by our DFT code, 5.1 eV apart. Aligned by the mean electrostatic potential, HSE06's valence-band top lies 0.71 eV below r²SCAN's, and its conduction-band bottom 0.41 eV above r²SCAN's, whose gap is 4.02 eV with the supercell's settings. These values leave out spin–orbit coupling, which narrows the ground state's gap by 0.06 eV. Unless it is said below, a deep level stays put while those edges move, so its depth changes by that edge's shift.", "Only the nearest neighbours are listed, so longer bonds may be left out.", "The remaining notes are on the crystal's structure and ground state.", "A real form can lie above another if it is made at high pressure or temperature. DFT can also misrank two forms, as r²SCAN puts rutile above anatase, and hcp Co above bcc.", "In a wide-gap oxide of Ti, V, Nb, Ta, Mo or W, the gap in r²SCAN is typically 0 to 15% below the measured edge of absorption, by our tests."], "caution": "Some of these results are doubtful; see the notes after them.", "values": {"stable_charges": null, "transition_levels": null, "formation_energy_with_fermi_level_at_valence_band_top_eV": null, "formation_energy_with_fermi_level_in_mid_gap_eV": null}, "structure": {"cell": {"a": 7.513, "b": 7.168, "c": 14.758, "beta": 116.23}, "sites": [["Ba", "4e", -0.0002, 0.1539, 0.1574], ["Ba", "4e", 0.4969, 0.5633, 0.8536], ["W", "4e", 0.0112, 0.1563, 0.4186], ["W", "4e", 0.4269, 0.5546, 0.5838], ["O", "4e", 0.1237, 0.0736, 0.5746], ["O", "4e", 0.1437, 0.7515, 0.7056], ["O", "4e", 0.1606, 0.1358, 0.974], ["O", "4e", 0.1779, 0.0232, 0.3875], ["O", "4e", 0.2235, 0.7264, 0.5465], ["O", "4e", 0.3797, 0.0856, 0.1718], ["O", "4e", 0.374, 0.1885, 0.83], ["O", "4e", 0.4223, 0.635, 0.4464]], "relaxed_in": "r²SCAN", "starting_structure": "a calculated one from the Materials Project"}, "ground_state": {"method": "r²SCAN", "program": "our DFT code", "energy_above_hull_meV_per_atom": 35, "magnetic_order": "none"}, "notes_on_the_results": {"notes": ["Charges from +4 to −2 were calculated, in a supercell of 96 atoms whose images lie 10.4 Å apart. There, at one mean-value k-point, away from Γ, VASP relaxed 64 defect structures with PBEsol, and then, with r²SCAN, the best at each charge that the defect held. A relaxation stops, often at its first step in the second functional, once it is predicted to gain under 4 meV more in the first or 8 meV in the second, and that gain is counted. One that runs out of steps may have up to 50 meV left. The size correction (after Kumagai and Oba) uses a static permittivity of 13.5 to 18.4 by axis. Of two sites it is on the one that is lowest at a charge of −2, by 0.16 eV in PBEsol. Its other charges were started only there, and on another site its levels may differ.", "The defect's levels aren't settled, since at a charge of −1 a run didn't finish or didn't settle.", "The study goes on without counting those runs of the defect, so none of the numbers below is settled. As the Fermi level rises through the gap, the defect's charge goes from +4 to +3, then +2, then +1, then 0, then −1, then −2. (+4/+3) lies 0.14 eV above the valence-band top and 5.00 eV below the conduction-band bottom. (+3/+2) lies 1.14 eV above the valence-band top and 3.99 eV below the conduction-band bottom. (+2/+1) lies 1.23 eV above the valence-band top and 3.91 eV below the conduction-band bottom. (+1/0) lies 1.37 eV above the valence-band top and 3.77 eV below the conduction-band bottom. (0/−1) lies 1.46 eV above the valence-band top and 3.67 eV below the conduction-band bottom. (−1/−2) lies 1.48 eV above the valence-band top and 3.66 eV below the conduction-band bottom.", "At a charge of −2, its 8 nearest O (at first 2.57 to 3.11 Å away) move by up to 0.2 Å outwards. At a charge of −1, with one unpaired electron and 88% of the atoms' spin on two O, its 8 nearest O (at first 2.57 to 3.11 Å away) move about 0.05 Å outwards. At a charge of 0, one O atom nearby moves 1.5 Å, and then has 1 O at 1.52 Å. At a charge of +1, with one unpaired electron and 91% of the atoms' spin on two O, one O atom nearby moves 1.9 Å, and then has 1 O at 1.34 Å. At a charge of +2, one O atom nearby moves 2.5 Å, and then has 2 O at 1.45 Å.", "Formation energy, not settled: 0.88 eV with the Fermi level in mid-gap (−0.80 eV at the valence-band top and −4.26 eV at the conduction-band bottom), under the conditions of growth that favour the defect most, with a chemical potential, counted from the element at 0 K, of −6.69 eV for Ba, in equilibrium with O₂ gas at 1000 K and 1 bar and solid WO₃ from the Materials Project. Under the conditions that favour it least, it costs 3.34 eV more. Where the energy is below zero, the defect would form until it had moved the Fermi level.", "At a charge of −1 the defect can capture an electron from the conduction-band bottom, which frees 3.66 eV. Its luminescence isn't settled, since its levels aren't, so these numbers are only for information. The atoms then move, by 4.8 amu^½ Å in mass-weighted distance, and give 1.50 eV to phonons, so the emission peaks at 2.16 eV. Of that relaxation, 0.28 eV is the correction for the cell's size, mostly for the ions' polarisation beyond it. The motion and its forces are only those within the cell. By the forces that set off that motion, the phonons' mean energy is 59 meV, and so the Huang–Rhys factor is 25. That makes the band 0.70 eV wide at half its height in the cold, and 0.78 eV at 300 K. The two states' parabolas cross 0.78 eV up, which is the classical barrier to capture without light. Any error in HSE06's gap passes into these energies.", "At a charge of +3, +2 and −1 at least one starting structure didn't settle, or rearranged the whole cell, and is left out. At a charge of 0 or above, the vacancy's holes can bond the anions around it in many ways. So further starting structures brought those anions together, or moved one towards the empty site. The most promising new structures, if any, were also relaxed in r²SCAN, and count where it finds them clearly lower. A still lower one isn't ruled out. That near the valence-band top, and at so high a charge, (+4/+3) may not lie in the gap at all, given the error of the correction for the cell's size.", "The remaining notes are on the crystal's structure and ground state.", "The crystal lies 35 meV per atom above another structure of this formula, one from the Materials Project in space group I4_1/a."]}, "run_times": {"this_property": ["Our DFT code, r²SCAN single point (48 atoms, 18 k-points): 12 s on 16 vCPUs (AMD EPYC).", "Our DFT code, HSE06 single point with band energies (48 atoms, 8 k-points, bands at 1 k-point): 2.3 min on 32 vCPUs (AMD EPYC).", "Our DFT code, r²SCAN single point with band energies (48 atoms, 32 k-points, bands at 4 k-points): 16 s on 16 vCPUs (AMD EPYC).", "Our DFT code, r²SCAN DFPT Γ-point phonons, permittivity and Born charges with their ground state (48 atoms, 18 k-points, further k-points of its own for the field's response): 4.6 min on 16 vCPUs (AMD EPYC).", "pydefect, finite-size charge corrections, 53 runs: 2 to 4 s each on 4 vCPUs, summing to 2.2 min.", "Its runs, timed or not, include those on the perfect crystal, and any on an element, but not those behind its hull of competing phases."]}}